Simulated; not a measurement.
{"formula": "NbFe6Al5", "space_group": "Immm", "property": "Bader charges", "method": {"name": "r²SCAN, with Bader's analysis of the density", "program": "our DFT code", "known_error": "In our tests on over 100 crystals, our DFT code's and VASP's mean charges of an element differed by 0.01 e in the median, and by about 0.3 e at most, in perchlorates, where our DFT code's match a calculation with all the electrons."}, "notes": ["Sites are numbered by element in the order of the structure's list, and are given only where an element's atoms differ by 0.05 e or more.", "A Bader charge is not an oxidation state: in a salt it's usually smaller, and in an alloy it also counts how the atoms share the space.", "Our own script averages the atoms' charges, and gives any maximum of the density on a bond between two like atoms of a non-metal or metalloid to those atoms.", "Electrons between the atoms, as in an electride, count as an atom's unless the density has a maximum there.", "The remaining notes are on the crystal's structure and ground state.", "r²SCAN puts the magnetic metals Cr, Fe and Co too low in energy beside many of their compounds, so one that has been made can seem unstable, most of all where that element is among its competing phases.", "r²SCAN can give a metal moments that are too large, or that the real one lacks, and can choose the wrong order."], "values": {"mean_charges_e": {"Nb": 0.82, "Fe": -1.34, "Al": 1.44}, "charges_of_unlike_sites_e": {"Fe1": -1.27, "Fe2": -1.38, "Al1": 1.55, "Al2": 1.5, "Al3": 1.33}, "mean_basin_volumes_Å3": {"Nb": 13.8, "Fe": 17.0, "Al": 7.5}}, "structure": {"cell": {"a": 4.233, "b": 5.739, "c": 12.652}, "sites": [["Nb", "2a", 0, 0, 0], ["Fe", "4h", 0, 0.2344, 0.5], ["Fe", "8l", 0, 0.2634, 0.1677], ["Al", "2d", 0.5, 0, 0.5], ["Al", "4i", 0, 0, 0.3287], ["Al", "4j", 0.5, 0, 0.162]], "relaxed_in": "r²SCAN", "starting_structure": "a calculated one from the Alexandria database"}, "ground_state": {"method": "r²SCAN", "program": "our DFT code", "energy_above_hull_meV_per_atom": 116, "magnetic_order": "antiferromagnetic"}, "run_times": {"this_property": ["Our DFT code, r²SCAN single point with Bader charges (24 atoms, 288 k-points, spin-polarised): 1.8 min on 16 vCPUs (AMD EPYC)."]}}